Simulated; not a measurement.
{"formula": "Mn4SiO4(TeO3)Cl2", "space_group": "P2_1/m", "property": "refractive index and optical absorption", "method": {"name": "r²SCAN+U+rVV10 by independent particles, moved to HSE06's gap, without excitons, local fields, phonons or spin–orbit coupling", "program": "dft", "known_error": "We have no test on magnets, and in our tests on 54 other crystals with direct gaps over 1.2 eV, it missed the refractive index measured below the gap by 3% on average."}, "notes": ["In a magnet one shift for all transitions is crude, and those within an ion's own shell, which colour many such crystals, are missing. Its magnetic order, with its orbitals, has less symmetry than the given structure, and so adds to any difference between polarisations. Domains, or warmth, would average that part out. Local fields would lower the index and the absorption most for light polarised perpendicular to its layers. In our tests on four layered semiconductors, that index less the one within the layers was 0.2 to 0.6 too high, so a large birefringence may be half the real one, and a small one many times too small or of the wrong sign. If p, d or f levels of Te form a band edge, spin–orbit coupling mixes them, which can brighten a weak or forbidden transition, though not one that parity forbids, and can shrink the spread between polarisations.", "The onsets share the error of HSE06's gap. We have no test on such magnets, and in our tests on 44 magnetic insulators of 3d metals HSE06 missed the measured gap by 0.7 eV on average.", "The remaining notes are on the crystal's structure and ground state.", "In our tests on oxides of divalent Mn or Ni, the gap in r²SCAN with a U was mostly too narrow, by up to 1.8 eV.", "r²SCAN+U+rVV10 can choose the wrong magnetic order, or give one to a crystal that really has none."], "caution": "The crystal's structure or ground state is in some doubt; see the notes after the results.", "values": {"refractive_index_at_long_wavelengths": 1.91, "electronic_permittivity": 3.64, "refractive_index_at_589_nm": 1.95, "refractive_index_at_589_nm_by_polarisation": {"along b": 1.92, "at 23° from c": 1.93, "at 19° from a": 2.01}, "birefringence_at_long_wavelengths": 0.075, "birefringence_at_589_nm": 0.086, "abbe_number": 28, "onset_of_direct_absorption_at_1_per_μm_eV": 3.77, "onset_above_band_gap_eV": 0.01, "onset_of_direct_absorption_at_10_per_μm_eV": 4.61, "direct_absorption_at_589_nm_per_μm": 0, "efficiency_of_an_ideal_solar_cell_0.5_μm_thick_by_direct_absorption_percent": 0.3}, "structure": {"cell": {"a": 5.489, "b": 6.384, "c": 12.568, "beta": 94.25}, "sites": [["Mn", "2e", 0.0122, 0.25, 0.3313], ["Mn", "2e", 0.1446, 0.25, 0.8321], ["Mn", "4f", 0.3627, 0.0066, 0.1426], ["Si", "2e", 0.8456, 0.25, 0.0614], ["O", "2e", 0.1277, 0.25, 0.1121], ["O", "2e", 0.4844, 0.25, 0.7526], ["O", "2e", 0.8364, 0.25, 0.9302], ["O", "4f", 0.1065, 0.5446, 0.2807], ["O", "4f", 0.2895, 0.5357, 0.9036], ["Te", "2e", 0.7036, 0.25, 0.6414], ["Cl", "2e", 0.1478, 0.25, 0.5175], ["Cl", "2e", 0.5711, 0.25, 0.3254]], "relaxed_in": "r²SCAN+U+rVV10 (U = 1.7 eV on Mn)", "starting_structure": "a measured one from the Crystallography Open Database"}, "ground_state": {"method": "r²SCAN+U+rVV10", "program": "dft", "energy_above_hull_meV_per_atom": 0, "magnetic_order": "antiferromagnetic"}, "notes_on_the_results": {"notes": ["Every transition is moved up by 0.95 eV, which makes the least direct gap 3.76 eV, as in HSE06. That is also its band gap, to within 0.02 eV.", "The transition across r²SCAN+U+rVV10's least direct gap is weak: its Kane energy 2|p|²/m is 0.08 eV, as a mean over polarisations. That is summed over the 2 transitions within about 0.03 eV of the lowest. The first transition at that point whose mean Kane energy is 1 eV or more lies 2.05 eV higher.", "Some polarisation reaches 1 per μm at 3.76 eV, and at 4.18 eV all of them do, a spread of 0.42 eV. The first polarisation lies at 39° from c and the last at 26° from a, 74° apart.", "Up to 11 eV, the mean ε₂, smoothed, has peaks of 1.3 at 4.9 eV, 3.3 at 6.2 eV, 3.2 at 8.5 eV and 3.8 at 10.1 eV.", "The remaining notes are on the crystal's structure and ground state.", "In its magnetic order, a distortion shifts atoms by up to 0.01 Å, which is averaged out in the structure that is given."]}, "run_times": {"this_property": ["HSE06 single point with band energies (60 atoms, 8 k-points, bands at 1 k-point, spin-polarised): 2.2 min on 32 vCPUs (AMD EPYC).", "r²SCAN+U+rVV10 single point with independent-particle optics (60 atoms, 60 k-points, 264 empty bands, spin-polarised): 71 min on 32 vCPUs (AMD EPYC).", "r²SCAN+U+rVV10 single point with independent-particle optics (60 atoms, 60 k-points, 1 k-point for the optics, 175 empty bands, spin-polarised): 5.9 min on 16 vCPUs (AMD EPYC).", "Together these used 40 vCPU-hours."]}}